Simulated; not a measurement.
{"formula": "Hf3Ni2Zn3", "space_group": "P-62m", "property": "orbital make-up of the electronic states", "method": {"name": "r²SCAN, with Löwdin's projections of the states", "program": "our DFT code", "known_error": "In our tests on 61 crystals, our DFT code and VASP agreed within 0.05 eV on a centre and 1 point on a share nine times in ten, but another choice of orbitals often changes a share by 10 to 60% of itself, and typically moves a centre by 0.1 eV, or by 0.3 for an early metal's d and 0.7 for a metal's p."}, "notes": ["Our DFT code projects the states on free atoms' orbitals, made orthogonal by Löwdin's method, and our own script averages over energy, so counts and shares are approximate.", "A shell's centre is the mean energy of the middle 80% of its filled states, over all its element's atoms, and its marks are the means around their 10% and 90% points. Its count includes its share of the bonds, so a formally empty shell has one too.", "In our tests against measurement (in arXiv:1505.05245 and arXiv:2007.11150), r²SCAN put the d states of Zn and Cd 1.6 to 3.2 eV too high.", "Energies are from the Fermi level, and states are counted down to −12 eV, or −17 for Hf 5d and Zn 3d. A shell may have gaps between its marks, so its centre is a mean and needn't be a level. Weight in a distant band can pull a mark far out, and the centre too.", "Densities of states are of both spins, and are converged to about 5%, except beside narrow peaks and in dips. Those at the Fermi level are averaged over about 0.1 eV, so beside a steep edge they take in its tail.", "The rest of the states lies in shells that aren't named, such as most elements' outer s, or in no orbital, as between the atoms. Most metals' empty p shells aren't projected on, so their neighbours' counts and shares take in part of that weight.", "These states are calculated without spin–orbit coupling, which would split Hf 5d."], "values": {"filled_shells": {"Hf 5d": {"electrons_per_atom": 3.4, "centre_eV": -2.46, "lower_mark_eV": -5.4, "upper_mark_eV": -0.4}, "Ni 3d": {"electrons_per_atom": 8.8, "centre_eV": -2.65, "lower_mark_eV": -3.6, "upper_mark_eV": -1.5}, "Zn 3d": {"electrons_per_atom": 9.9, "centre_eV": -7.33, "lower_mark_eV": -7.6, "upper_mark_eV": -7.0}}, "states_at_the_fermi_level_per_eV_per_atom": 0.8, "mean_states_per_eV_per_atom_in_ranges_from_the_fermi_level": {"−1.5 to 0 eV": 0.63, "−0.3 to 0 eV": 0.72, "0 to 0.3 eV": 0.65, "0 to 1.5 eV": 0.58}, "shares_at_the_fermi_level_percent": {"Hf 5d": 55, "Ni 3d": 13, "Zn 3d": 1, "the rest": 31}, "states_at_the_fermi_level_per_eV_per_atom_of_its_element": {"Hf 5d": 1.17, "Ni 3d": 0.42, "Zn 3d": 0.02}}, "structure": {"cell": {"a": 6.697, "c": 3.341}, "sites": [["Hf", "3f", 0.4161, 0, 0], ["Ni", "2d", "1/3", "2/3", 0.5], ["Zn", "3g", 0.7695, 0, 0.5]], "relaxed_in": "r²SCAN", "starting_structure": "a calculated one from the Alexandria database"}, "ground_state": {"method": "r²SCAN", "program": "our DFT code", "energy_above_hull_meV_per_atom": 39, "magnetic_order": "none"}, "notes_on_the_results": {"notes": ["Within 1.5 eV of the Fermi level the density of states, per eV and atom and averaged over about 0.1 eV, is highest (0.96) at +0.80 eV. It stays above half of that from −0.78 to +0.97 eV. Within 1.5 eV of the Fermi level it is lowest (0.29) at +1.15 eV."]}, "run_times": {"this_property": ["Our DFT code, r²SCAN single point with density of states (8 atoms, 396 k-points, 2,880-point k-mesh for the density of states): 87 s on 4 vCPUs (AMD EPYC)."]}}